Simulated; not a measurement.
{"formula": "LaSi2P6", "space_group": "Cmc2_1", "property": "point defect", "of": {"defect": "Ge on P's site", "site": ["P", "4a", 0, 0.0774, 0.7182]}, "method": {"name": "r²SCAN supercell at one k-point, searched from several starting structures in PBEsol, corrected for its size, and set against HSE06's band edges", "program": "VASP 6.6.1, with our DFT code for the band edges and the permittivity, and pydefect 0.10.1 for the correction", "known_error": "Twenty-four acceptors' levels were 0.26 eV from measured ones on average, and mostly too deep; formation energies were 0.5 eV off for Schottky and Frenkel pairs, nearly all in halides, and a like calculation of neutral oxygen vacancies was 0.8 eV off."}, "notes": ["Only the nearest neighbours are listed, so longer bonds may be left out."], "caution": "Some of these results are doubtful; see the notes after them.", "values": {"host_band_gap_eV": 1.46, "stable_charges": [0, -1], "transition_levels": [{"charges": "0/-1", "above_valence_band_eV": 0.14, "below_conduction_band_eV": 1.32, "kind": "shallow acceptor"}], "formation_energy_with_fermi_level_at_valence_band_top_eV": {"0": 0.81, "-1": 0.94}, "formation_energy_with_fermi_level_in_mid_gap_eV": 0.22, "growth_for_these_energies": {"favours_the_defect": "most", "chemical_potentials_from_elements_at_0_K_eV": {"Ge": 0.0, "P": -0.19}, "in_equilibrium_with": ["elemental Ge", "solid LaSiP₃ from the Materials Project", "solid SiP from the Materials Project"]}}, "structure": {"cell": {"a": 10.183, "b": 28.373, "c": 10.474}, "sites": [["La", "4a", 0, 0.0413, 0], ["La", "4a", 0, 0.234, 0.4611], ["La", "4a", 0, 0.31, 0.9804], ["La", "4a", 0, 0.4187, 0.575], ["Si", "8b", 0.1608, 0.0807, 0.3981], ["Si", "8b", 0.1707, 0.4336, 0.2164], ["Si", "8b", 0.1712, 0.1785, 0.1899], ["Si", "8b", 0.1772, 0.1649, 0.8569], ["P", "4a", 0, 0.0429, 0.2981], ["P", "4a", 0, 0.0774, 0.7182], ["P", "4a", 0, 0.1554, 0.7239], ["P", "4a", 0, 0.2267, 0.1732], ["P", "4a", 0, 0.3173, 0.6979], ["P", "4a", 0, 0.3455, 0.3666], ["P", "4a", 0, 0.4257, 0.9362], ["P", "4a", 0, 0.4683, 0.113], ["P", "8b", 0.1537, 0.0478, 0.5964], ["P", "8b", 0.1553, 0.3547, 0.223], ["P", "8b", 0.1604, 0.458, 0.8238], ["P", "8b", 0.1653, 0.2669, 0.6898], ["P", "8b", 0.1995, 0.4707, 0.4014], ["P", "8b", 0.2035, 0.156, 0.3953], ["P", "8b", 0.2053, 0.1233, 0.0386], ["P", "8b", 0.2063, 0.2415, 0.8851]], "relaxed_in": "r²SCAN", "starting_structure": "a calculated one from the Materials Project"}, "ground_state": {"method": "r²SCAN", "program": "our DFT code", "energy_above_hull_meV_per_atom": 0, "magnetic_order": "none"}, "notes_on_the_results": {"notes": ["Charges from +1 to −1 were calculated, in a supercell of 72 atoms whose images lie 10.2 Å apart. There, at one mean-value k-point, away from Γ, VASP relaxed ten defect structures with PBEsol, and then, with r²SCAN, the best at each charge that the defect held. A relaxation stops, often at its first step in the second functional, once it is predicted to gain under 4 meV more in the first or 8 meV in the second, and that gain is counted. One that runs out of steps may have up to 50 meV left. The size correction (after Kumagai and Oba) uses a static permittivity of 13.4 to 15.2 by axis. Of three sites it is on the one that is lowest at a charge of −1, by 0.44 and 0.86 eV in PBEsol. Its other charges were started only there, and on another site its levels may differ. Of the 16 sites that P has, only three were calculated.", "Aligned by the mean electrostatic potential, HSE06's valence-band top lies 0.22 eV below r²SCAN's, and its conduction-band bottom 0.13 eV above r²SCAN's, whose gap is 1.10 eV with the supercell's settings. Unless it is said below, a deep level stays put while those edges move, so its depth changes by that edge's shift.", "The level (0/−1) is shallow: no deeper state of its hole was found by a search that began in PBEsol, and a hydrogen-like model with a calculated band mass of 2.1 free-electron masses binds it by roughly 0.14 eV.", "At a charge of −1, it has 3 P at 2.34 Å, where P had 3 P at 2.19 to 2.21 Å.", "Much of the conduction-band bottom lies on La, whose 4f levels r²SCAN misplaces, so the defect's levels are less sure than usual.", "With the Fermi level less than 0.51 eV below the conduction-band bottom its energy is below zero, so it would form until it had pushed the Fermi level back.", "The remaining notes are on the crystal's structure and ground state.", "At its size, the gap in r²SCAN is typically 20 to 40% too narrow, by our tests, and can be under half the real one."]}, "run_times": {"this_property": ["Our DFT code, r²SCAN single point (72 atoms, 15 k-points): 26 s on 16 vCPUs (AMD EPYC).", "Our DFT code, HSE06 single point with band energies (72 atoms, 6 k-points, bands at 3 k-points): 45 min on 32 vCPUs (AMD EPYC).", "Our DFT code, r²SCAN single point with band energies (72 atoms, 15 k-points, bands at 4 k-points): 34 s on 16 vCPUs (AMD EPYC).", "Our DFT code, r²SCAN DFPT Γ-point phonons, permittivity and Born charges with their ground state (72 atoms, 3×3×3 k-mesh, further k-points of its own for the field's response): 34 min on 16 vCPUs (AMD EPYC).", "pydefect, finite-size charge corrections, 9 runs: 2 to 3 s each on 4 vCPUs (AMD EPYC), summing to 23 s.", "Its runs, timed or not, include those on the perfect crystal, and any on an element, but not those behind its hull of competing phases."]}}